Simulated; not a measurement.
{"formula": "ZnGa2SiAs4", "space_group": "I-42m", "property": "point defect", "of": {"defect": "As vacancy"}, "method": {"name": "DD-RSH-CAM supercell at one k-point, with the atoms held where r²SCAN left them after a search in PBEsol, and corrected for its size", "program": "VASP 6.6.1, with our DFT code for the band gap and the permittivities, and pydefect 0.10.1 for the correction", "known_error": "Seven anion vacancies' levels were 0.2 eV from measured ones on average."}, "notes": ["The remaining notes are on the crystal's structure and ground state.", "The gap in r²SCAN is typically 20 to 30% too narrow, by our tests."], "caution": "Some of these results are doubtful; see the notes after them.", "structure": {"cell": {"a": 5.637, "c": 11.126}, "sites": [["Zn", "2a", 0, 0, 0], ["Ga", "4d", 0, 0.5, 0.25], ["Si", "2b", 0, 0, 0.5], ["As", "8i", 0.2435, 0.2435, 0.3781]], "relaxed_in": "r²SCAN", "starting_structure": "a calculated one from the Alexandria database"}, "values": {"host_band_gap_eV": 1.79, "stable_charges": [1, 0, -1, -3], "further_charges_may_be_stable": true, "transition_levels": [{"charges": "+1/0", "above_valence_band_eV": 0.75, "below_conduction_band_eV": 1.04}, {"charges": "0/-1", "above_valence_band_eV": 0.92, "below_conduction_band_eV": 0.87}, {"charges": "-1/-3", "above_valence_band_eV": 1.52, "below_conduction_band_eV": 0.27}]}, "ground_state": {"method": "r²SCAN", "program": "our DFT code", "energy_above_hull_meV_per_atom": 1, "magnetic_order": "none"}, "notes_on_the_results": {"notes": ["Charges from +3 to −3 were calculated, in a supercell of 48 atoms whose images lie 10.5 Å apart. There, at one mean-value k-point, away from Γ, VASP relaxed 20 defect structures with PBEsol, and then, with r²SCAN, the best at each charge that the defect held. A relaxation stops, often at its first step in the second functional, once it is predicted to gain under 4 meV more in the first or 8 meV in the second, and that gain is counted. One that runs out of steps may have up to 50 meV left. The size correction (after Kumagai and Oba) uses a static permittivity of 13.1.", "VASP then ran DD-RSH-CAM on seven of the defect's structures and on the perfect cell, with the atoms held. Those are the states that were stable in r²SCAN or might become so, and the hybrid hasn't tested any other charge. The valence-band top is the perfect cell's highest level, moved by r²SCAN's step from its k-point to the true top, and the gap of 1.8 eV is DD-RSH-CAM's by our DFT code. DD-RSH-CAM's share of exact exchange falls from 100% at short range to 9% at long range, which is the inverse of the crystal's electronic permittivity, and is half way between at 0.4 Å.", "As the Fermi level rises through the gap, the defect's charge goes from +1 to 0, then −1, then −3. (+1/0) lies 0.75 eV above the valence-band top and 1.04 eV below the conduction-band bottom. (0/−1) lies 0.92 eV above the valence-band top and 0.87 eV below the conduction-band bottom. (−1/−3) lies 1.52 eV above the valence-band top and 0.27 eV below the conduction-band bottom. It takes more than one electron at once, but there the charge −2 lies 0.10 eV higher, so near that a negative U isn't shown.", "Counting from the valence-band top, the study from r²SCAN's energies, in HSE06's gap of 1.7 eV, has (+1/0) at 0.65 eV; (0/−1) at 0.82 eV; (−1/−2) at 1.15 eV; (−2/−3) at 1.24 eV. That puts (+1/0) 1.03 eV, (0/−1) 0.86 eV, (−1/−2) 0.53 eV and (−2/−3) 0.44 eV below HSE06's conduction-band bottom.", "At a charge of +1, its nearest Si (at first 2.37 Å away) moves about 0.3 Å inwards, its nearest Zn (at first 2.45 Å away) moves about 0.35 Å outwards, and its 2 nearest Ga (at first 2.45 Å away) move by up to 0.4 Å outwards and 0.3 Å inwards. At a charge of 0, with one unpaired electron and 37% of the atoms' spin on one Si, its nearest Si (at first 2.37 Å away) moves about 0.05 Å inwards, its nearest Zn (at first 2.45 Å away) moves about 0.35 Å outwards, and its 2 nearest Ga (at first 2.45 Å away) move about 0.4 Å inwards. At a charge of −1, its nearest Si (at first 2.37 Å away) moves about 0.3 Å inwards, its nearest Zn (at first 2.45 Å away) moves about 0.3 Å outwards, and its 2 nearest Ga (at first 2.45 Å away) move about 0.45 Å inwards. At a charge of −3, one Ga atom nearby moves 2.5 Å, into the empty site, and then has 1 Zn at 2.36 Å, 1 Ga at 2.41 Å and 1 Si at 2.41 Å.", "That near the conduction-band bottom, and at so high a charge, (−1/−3) may not lie in the gap at all, given the error of the correction for the cell's size.", "At a charge of −3 it has in effect become Ga on As's site beside a vacancy of Ga. No barrier to that change was calculated, so a plain vacancy may persist, with other levels. Only the nearest neighbours are listed, so longer bonds may be left out.", "The charge 0 is stable by only 0.09 eV, which is within this method's error, so it may not be stable at all."]}, "run_times": {"this_property": ["Our DFT code, r²SCAN DFPT permittivity and Born charges with their ground state (8 atoms, 147 k-points, 8×8×8 k-mesh for the density and further k-points of its own for the field's response): 34 s on 16 vCPUs (AMD EPYC).", "Our DFT code, RPA@r²SCAN dielectric matrix at one q-point with its ground state (8 atoms, 4 k-points, 737 empty bands, 150 eV screening cutoff): 16 s on 16 vCPUs (AMD EPYC).", "Our DFT code, DD-RSH-CAM single point (8 atoms, 5×5×5 k-mesh): 48 s on 16 vCPUs (AMD EPYC).", "Our DFT code, DD-RSH-CAM's screened stand-in single point with band energies (8 atoms, 5×5×5 k-mesh, bands at 3 k-points): 87 s on 16 vCPUs (AMD EPYC).", "Our DFT code, r²SCAN single point (8 atoms, 75 k-points): 11 s on 4 vCPUs (AMD EPYC).", "Our DFT code, HSE06 single point with band energies (8 atoms, 5×5×5 k-mesh, bands at 3 k-points): 82 s on 16 vCPUs (AMD EPYC).", "Our DFT code, r²SCAN single point with band energies (8 atoms, 5×5×5 k-mesh, bands at 4 k-points): 11 s on 4 vCPUs (AMD EPYC).", "Our DFT code, r²SCAN DFPT Γ-point phonons, permittivity and Born charges with their ground state (8 atoms, 147 k-points, 8×8×8 k-mesh for the density and further k-points of its own for the field's response): 42 s on 16 vCPUs (AMD EPYC).", "pydefect, finite-size charge corrections, 29 runs: 2 to 4 s each on 4 vCPUs (AMD EPYC), summing to 74 s.", "Its runs, timed or not, include those on the perfect crystal, and the semilocal search for the defect's structures."]}}